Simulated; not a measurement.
{"fragment": "CCHCC", "formula": "C4H", "face": "Cu(111)", "about": "Part of a network of reactions for the thermal atomic layer deposition of Cu on itself. The slab was cut from the crystal at rev-vdW-DF2's lattice (a = 3.608 Å), and is 6.2 Å thick, with its lowest 50% of atoms held. In rev-vdW-DF2's tests of this slab with Cl, CO and an adatom, a finer k-mesh than the energies' moved an energy of adsorption by up to 0.02 eV (1.4%), a wider cell (where the site was the same) by 0.03 eV (2.2%), and more held layers by 0.04 eV (3.0%), where the percentages are of those energies' mean size.", "method": "Plane-wave PAW DFT. rev-vdW-DF2 made the structures and vibrations, from starts that learned potentials proposed, and r²SCAN+rVV10, optB88-vdW and RPBE are single points on those structures. optB88-vdW is close kin to rev-vdW-DF2, so their agreement shows little, and RPBE has no dispersion, so it binds large fragments too weakly. A star marks what is adsorbed. Each fragment is alone in its cell on a clean face, where a film that grows is crowded and rough. Energies are electronic, with no zero-point energy unless they say so. The slab is Cu64, with its lowest 32 atoms held, in a cell of 0.90 nm² by 22.5 Å, with a dipole correction. Its k-mesh is 2×2 shifted for structures and 4×4 shifted for energies, which are extrapolated from a Gaussian smearing of 0.2 eV. Each energy had a search for lower electronic states. rev-vdW-DF2's also tested for a magnet, and the other methods have spin only where it found one. Free molecules and solids were relaxed in rev-vdW-DF2 too, in cells and meshes of their own, and each method has one cutoff for them and the slab. Atoms count as bonded within 1.22 times the sum of their covalent radii plus 0.1 Å, and hollows of different stacking aren't told apart. Wavenumbers are with the slab held still, so by the reduced mass the stretch of a bond to one of its atoms is too low, by up to about half where that atom is much the lighter.", "search": "The learned potential PET-MAD relaxed 112 starts, which were made by docking it at random sites. It then tried 64 changes to the lowest. Another learned potential relaxed 144 more starts. DFT relaxed 3 of the proposed structures.", "known_errors": ["Against 9 binding energies of H, O and small molecules on Ru, Rh and Ir, derived from measurements, the mean absolute error was 0.33 eV (29% of the mean size) in rev-vdW-DF2, 0.49 (43%) in r²SCAN+rVV10, 0.33 (29%) in optB88-vdW and 0.29 (25%) in RPBE. In rev-vdW-DF2, all of them were too strong. RPBE's error is mostly that of NH₃ and two alkanes, which it binds too weakly or not at all. In rev-vdW-DF2, 7 differences between them of over 0.2 eV (0.61 on average) were 25% off, and 100% had the right sign. So rev-vdW-DF2 missed our pass mark (0.2 eV and 25%, with differences under 50% off and 85% right in sign). Trends between faces are barely tested. No measured case had a halogen, a precursor or a large ligand, or was on Mo or a compound.", "A random 75 early fragments were searched again, about three times as hard and from another seed. In rev-vdW-DF2 that found a state over 0.1 eV lower (3% of a mean formation energy) in 6 of them, by at most 0.8 eV. The larger ones among them had had about 50 to 65 starts on PET-MAD, where later ones have 112."], "first_starts_that_became_something_else_on_PET-MAD": {"cyclo[C(C)CCH]*": 3, "[C]1[C]2[CH][C]12*": 1, "CHCCC*": 1}, "formation_energy_eV": {"reaction": "4 CH4(g) → CCHCC* + 7.5 H2(g)", "rev-vdW-DF2": 7.98, "r²SCAN+rVV10": 8.31, "optB88-vdW": 7.98, "RPBE": 9.21, "range": "1.23 eV, 15% of their mean size (0.33 eV without RPBE)", "signs": "agree"}, "in_rev-vdW-DF2": {"bonded": "C to 3 Cu (×2); C to 1 Cu (×2)", "bonds_to_the_slab_Å": {"C1–Cu(s)": [1.96, 2.09, 2.12], "C2–Cu(s)": [2.24], "C3–Cu(s)": [2.29], "C5–Cu(s)": [1.92, 1.97, 2.01]}, "own_bonds_Å": {"C1–C2": 1.28, "C2–C3": 1.42, "C3–H4": 1.1, "C3–C5": 1.4}, "bader_charge_e": -1.08, "bader_charges_e": {"C1": -0.3, "C2": -0.39, "C3": 0.01, "H4": 0.08, "C5": -0.49}, "work_function_eV": {"clean": 5.02, "with_it": 4.85}, "d_band_centre_of_the_bonded_atoms_when_clean_eV": -2.44, "largest_move_of_a_slab_atom_Å": 0.28, "wavenumbers_cm-1": "141 209 240 278 349 358 385 418 566 775 952 1164 1316 1794 3003", "poses_and_their_eV_above_it_on_the_structures_mesh": [["C to 3 Cu (×2); C to 1 Cu (×2)", 0.0], ["C to 3 Cu (×2); C to 1 Cu", 0.01], ["C to 3 Cu (×2)", 0.17]], "structure_Å": "C1 0.00 0.00 1.43; C2 -0.93 -0.78 1.84; C3 -2.05 -1.61 2.13; H4 -2.71 -1.34 2.97; C5 -2.32 -2.70 1.30; Cu(s) 0.05 -1.47 -0.05; Cu(s) -1.29 0.95 0.05; Cu(s) 1.27 0.84 0.21; Cu(s) -2.63 -1.25 -0.05; Cu(s) -3.78 -3.55 0.28; Cu(s) -1.24 -3.63 0.02"}, "run_times": ["a search for a fragment's poses with the learned potential PET-MAD (69 atoms): 531 s on 16 vCPUs (AMD EPYC).", "relaxations with a learned potential, and not DFT (69 atoms): 13 s on one shared H100.", "rev-vdW-DF2 relaxation of a slab, 4 runs (64 to 69 atoms): 33 to 219 s each on 16 vCPUs (AMD EPYC, Intel Xeon).", "rev-vdW-DF2 single point on a slab, with a search for lower electronic states, 4 runs (64 to 69 atoms): 61 to 494 s each on 16 vCPUs (AMD EPYC, Intel Xeon).", "r²SCAN+rVV10 single point on a slab, with a search for lower electronic states, 2 runs (64 to 69 atoms): 156 to 215 s each on 16 vCPUs (AMD EPYC).", "optB88-vdW single point on a slab, with a search for lower electronic states, 2 runs (64 to 69 atoms): 51 to 74 s each on 16 vCPUs (AMD EPYC).", "RPBE single point on a slab, with a search for lower electronic states, 2 runs (64 to 69 atoms): 42 to 55 s each on 16 vCPUs (AMD EPYC).", "rev-vdW-DF2 force constants of an adsorbate by finite differences in the DFT code (69 atoms): 339 s on 16 vCPUs (AMD EPYC)."]}